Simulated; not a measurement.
{"formula": "SrPdBi", "space_group": "P6_3/mmc", "property": "optical response and colour of a metal", "method": {"name": "r²SCAN+rVV10", "program": "dft", "known_error": "In our tests on 21 metals, its reflectance near 633 nm missed the measured one by 4 percentage points in the median, but by 19 to 28 in copper, TiN and AuAl₂, and in an earlier test by 38 in VN."}, "notes": ["The spectrum is that of independent particles, without local fields or spin–orbit coupling. The free electrons' damping isn't calculated, but taken as 0.1 eV. The transitions between bands are smeared by 0.1 eV, and their lifetimes, which would smooth peaks and dips, are left out.", "A reflectance is a flat surface's at normal incidence, and the colour is that of its mirror reflection in daylight. They and ε are means over polarisations. The film is free-standing and has that mean ε, and the sunlight is AM1.5G. The sphere is far smaller than the wavelength, and a value for a range is a mean over photon energy. The dip is the lowest clear local minimum from 390 to 750 nm, and its place is only rough.", "These are the figures of the magnetic order that is given, and can change much with that order. The plasma energy and colour can be far off if the moments are false.", "The lowest plasmon is taken as the first energy at which ε₁ rises through zero with an ε₂ under 2, or under 5 if that zero is sharp. The strongest peak of energy loss can lie far higher."], "caution": "The crystal's structure or ground state is in some doubt; see the notes after the results.", "values": {"unscreened_plasma_energy_of_free_electrons_eV": 4.27, "least_unscreened_plasma_energy_over_polarisations_eV": 1.88, "polarisation_of_plasmon_and_onset": "across c", "lowest_plasmon_eV": 1.67, "interband_onset_eV": null, "width_of_clear_window_above_plasmon_eV": 0.0, "reflectance_percent": {"450 nm": 47, "550 nm": 41, "633 nm": 42, "650 nm": 41}, "permittivity_at_633_nm": {"ε1": 3.9, "ε2": 12}, "dip_in_reflectance": {"wavelength_nm": 390, "reflectance_percent": 22}, "interband_ε2": {"0.5 eV": 5.6, "0.75 eV": 8.7, "1 eV": 21, "1.25 eV": 5.2, "1.5 eV": 3.1, "2 eV": 12, "3 eV": 4.7, "5 eV": 5.2}, "colour_CIELAB": {"L*": 71, "a*": -1, "b*": -4, "C*": 4}, "sunlight_absorbed_by_an_opaque_piece_percent": 51, "daylight_through_a_10_nm_film_percent": 37, "width_of_hyperbolic_range_eV": 0.48, "absorption_of_a_small_sphere_in_water_um2_per_um3": {"400 to 700 nm": 26, "700 to 1350 nm": 9.3}, "mean_interband_ε2_from_800_to_2500_nm": 9.4}, "structure": {"cell": {"a": 4.652, "c": 9.061}, "sites": [["Sr", "2a", 0, 0, 0], ["Pd", "2c", "1/3", "2/3", 0.25], ["Bi", "2d", "1/3", "2/3", 0.75]], "relaxed_in": "r²SCAN+rVV10", "starting_structure": "a guess, made by putting other elements into another crystal's structure, and relaxing or resizing it with learned potentials"}, "ground_state": {"method": "r²SCAN+rVV10", "program": "dft", "energy_above_hull_meV_per_atom": 41, "magnetic_order": "ferromagnetic", "kind_of_order_is_decided_in_this_method": false}, "notes_on_the_results": {"notes": ["The free electrons' plasma energy is 4.27 eV (5.1 across c and 1.9 along c). The plasmon is given for light polarised across c, where the crystal conducts best. With the transitions between bands, the lowest plasmon lies at 1.67 eV, where that polarisation's ε₁ rises through zero and ε₂, with the free electrons' part, is 4.6. With such a loss a zero counts only if its width is under a fifth of its energy, and this one's width is 0.26 eV, which depends on the assumed damping. By axis, the lowest plasmons are: 1.67 eV across c and 4.37 eV (a zero at 0.55 eV is too damped) along c.", "Up to 8 eV, the mean ε₂ of the transitions between bands has local peaks of 21 at 1.0 eV, 12 at 2.3 eV, 8.5 at 3.8 eV and 5.6 at 6.6 eV. For light polarised across c, the ε₂ of the transitions between bands is already over 1 at 0.3 eV, the lowest energy that is looked at, so no onset is given. It is over 1 at the plasmon, so no clear window, in which it would stay under 1, opens there.", "At 633 nm, depending on the polarisation, it reflects 40% across c and 45% along c, a contrast of 4 points by the unrounded values.", "Between 0.5 and 5 eV, a small sphere of it in water absorbs with its most prominent peak at 2.88 eV, where its cross-section for each volume is 53 μm² per μm³ and ε is −2.0 + 4.0i for the polarisation that absorbs most. By 5 eV that cross-section has risen further, to 69. The sphere's plasmon needs ε₁ near −3.5 and a small ε₂.", "From 1.09 eV to 1.57 eV the crystal is hyperbolic: ε₁ is negative for one polarisation and positive for another, and in both larger in size than ε₂. The loss matters least at 1.28 eV, where ε is −16 + 7.5i across c and 11 + 1.2i along c. Its lower end is set by the negative ε₁, and just beyond it ε is −25 + 27i across c. Its upper end is set by the negative ε₁, and just beyond it ε is −3.6 + 3.7i across c.", "The remaining notes are on the crystal's structure and ground state.", "The crystal lies 41 meV per atom above another structure of this formula, one built by analogy with a form of CaPdBi, in space group Pnma.", "The magnetic order is undecided, since the lowest states are too close to rank with confidence. DFT often gives a metal weak moments that the real one lacks, so this one's may not be real."]}, "run_times": {"this_property": ["r²SCAN+rVV10 single point with independent-particle optics (6 atoms, 726 k-points, 111 bands, k·p interpolation between the k-points, spin-polarised): 2.5 min on 4 vCPUs (Intel Xeon)."]}}